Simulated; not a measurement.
{"formula": "Sr2CoHfO6", "space_group": "P4/mmm", "property": "lattice thermal conductivity", "of": {"temperature_K": 300}, "method": {"name": "harmonic phonons by finite displacements in r²SCAN+U", "program": "Our DFT code for the forces and phonopy 4.13 for the interpolation, with our own scripts for the force constants and sums", "known_error": "In our tests of r²SCAN, 11 of 136 crystals with a measured structure had an imaginary mode, and in 7 crystals whose lowest mode was at 20i to 73i cm⁻¹, VASP's lay within 9 cm⁻¹ of it."}, "notes": ["The electrons are smeared by 0.15 eV, which weakens any anomaly that comes from the Fermi surface.", "r²SCAN can invent an imaginary mode in a magnetic metal: in our test it gave a stable ferromagnet (hcp Co) a large one, in two programs.", "The k-points can move a metal's low modes far: in our tests a denser mesh raised one by half in one metal, and made a large imaginary one real in another.", "The values leave out spin–orbit coupling.", "The remaining notes are on the crystal's structure and ground state.", "r²SCAN+U can choose the wrong magnetic order, or give one to a crystal that really has none."], "caution": "Some of these results are doubtful; see the notes after them.", "structure": {"cell": {"a": 4.053, "c": 7.739}, "sites": [["Sr", "2g", 0, 0, 0.2263], ["Co", "1c", 0.5, 0.5, 0], ["Hf", "1d", 0.5, 0.5, 0.5], ["O", "2e", 0, 0.5, 0.5], ["O", "2f", 0, 0.5, 0], ["O", "2h", 0.5, 0.5, 0.2326]], "relaxed_in": "r²SCAN+U (U = 2.3 eV on Co)", "starting_structure": "a calculated one from the Alexandria database"}, "values": {"conductivity_W_per_m_K": null}, "ground_state": {"method": "r²SCAN+U", "program": "our DFT code", "energy_above_hull_meV_per_atom": 73, "magnetic_order": "ferromagnetic"}, "notes_on_the_results": {"notes": ["No conductivity was calculated, since the Boltzmann equation needs every phonon to be real.", "The imaginary modes weren't calculated again with more k-points, although too few can make one where the bands are steep.", "There are imaginary modes at 4 of the 6 wavevectors that were calculated. The lowest calculated mode is 295i cm⁻¹ at A. It has 100% of its kinetic energy on O, and moves the atoms mostly perpendicular to c. O moves furthest. So the crystal, as calculated, would distort at 0 K.", "The remaining notes are on the crystal's structure and ground state.", "Another structure of this formula, one from the Materials Project in space group Fm-3m, lies 32 meV per atom below the crystal.", "The Co ions lie on a symmetry axis and, by a rough count from the net moment, may have their d level partly filled, and no run started from a Jahn–Teller distortion that alternates from ion to ion. So r²SCAN+U could have missed a gap that needs such a distortion, or an order of the orbitals or charges.", "The crystal comes out as a metal with its U, which suits insulators: a U favours moments, and an order of charges or orbitals that would open a gap can be missed."]}, "run_times": {"this_property": ["Our DFT code, r²SCAN+U single point (10 atoms, 512 k-points, spin-polarised): 35 s on 4 vCPUs (AMD EPYC).", "Our DFT code, r²SCAN+U single point, 33 runs (spin-polarised): from 36 s (10 atoms, 512 k-points) to 2.7 min (20 atoms, 256 k-points) on 16 vCPUs, summing to 40 min.", "phonopy, phonon spectrum and thermal properties from given force constants (10 atoms): 2 s on 4 vCPUs (AMD EPYC).", "phonopy, phonon density of states from given force constants (10 atoms): 2 s on 4 vCPUs (AMD EPYC).", "Together these used 11 vCPU-hours."]}}